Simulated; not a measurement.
{"formula": "AgMn2GeTe4", "space_group": "I-42m", "property": "magnetic moments under pressure", "method": {"name": "r²SCAN+rVV10, from cells of slightly less and more volume with the shape and atoms relaxed, at 0 K", "program": "dft", "known_error": "In our tests of r²SCAN on three strongly magnetic metals, the net moment's fall with pressure was within 12% of the measured one in two of them, but three times too small in YFe₂, and in 29 crystals whose d ln m/d ln V was 1 or more, another meta-GGA found no magnetic order in half, and typically differed by a factor of two in the rest."}, "notes": ["The values leave out spin–orbit coupling.", "The remaining notes are on the crystal's structure and ground state.", "r²SCAN+rVV10 can give a metal moments that are too large, or that the real one lacks, and can choose the wrong order."], "caution": "The crystal's structure or ground state is in some doubt; see the notes after the results.", "structure": {"cell": {"a": 6.35, "c": 12.397}, "sites": [["Ag", "2a", 0, 0, 0], ["Mn", "4d", 0, 0.5, 0.25], ["Ge", "2b", 0, 0, 0.5], ["Te", "8i", 0.2462, 0.2462, 0.3715]], "relaxed_in": "r²SCAN+rVV10", "starting_structure": "a calculated one from the Alexandria database"}, "values": {"log_moment_slope_with_log_volume": 0.31, "hydrostatic_bulk_modulus_GPa": 42.1}, "ground_state": {"method": "r²SCAN+rVV10", "program": "dft", "energy_above_hull_meV_per_atom": 72, "magnetic_order": "ferromagnetic"}, "notes_on_the_results": {"notes": ["With 2% less and more volume (steps of 0.02 in ln V), and the shape and atoms relaxed, in the same magnetic order, the pressure changes by +0.88 and −0.81 GPa, which is a bulk modulus of 42.1 GPa. Each 1% of volume changes a by 0.31% and c by 0.39%.", "The integral of the spin density's size, which is 1.25 μB per atom, changes by −0.61% when squeezed and by +0.61% when stretched, so d ln m/d ln V is 0.31. The net moment changes by −0.002 and +0.001 μB per formula unit.", "The remaining notes are on the crystal's structure and ground state.", "The ground state's bands, in r²SCAN+rVV10, touch or overlap only slightly, and that functional can close a real gap."]}, "run_times": {"this_property": ["r²SCAN+rVV10 relaxation in a fixed cell, 5 runs (8 atoms, 392 k-points, spin-polarised): from 15 s (1 step) to 33 s (2 steps) on 16 vCPUs, summing to 1.9 min."]}}